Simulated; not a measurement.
{"formula": "Ca3Al2O6", "space_group": "I4/mmm", "property": "point defect", "of": {"defect": "interstitial Al"}, "method": {"name": "r²SCAN supercell at one k-point, searched from several starting structures in PBEsol, corrected for its size, and set against HSE06's band edges", "program": "VASP 6.6.1, with our DFT code for the band edges and the permittivity, and pydefect 0.10.1 for the correction"}, "notes": ["Charges from +3 to +1 were calculated, in a supercell of 99 atoms whose images lie 11.0 Å apart. There, at one mean-value k-point, away from Γ, VASP relaxed eight defect structures with PBEsol, and then, with r²SCAN, the best at each charge that the defect held. A relaxation stops, often at its first step in the second functional, once it is predicted to gain under 4 meV more in the first or 8 meV in the second, and that gain is counted. One that runs out of steps may have up to 50 meV left. The size correction (after Kumagai and Oba) uses a static permittivity of 12.1 to 17.3 by axis.", "The remaining notes are on the crystal's structure and ground state.", "The gap in r²SCAN is typically 20 to 30% too narrow, by our tests."], "caution": "Some of these results are doubtful; see the notes after them.", "structure": {"cell": {"a": 3.655, "c": 18.892}, "sites": [["Ca", "2a", 0, 0, 0], ["Ca", "4e", 0, 0, 0.1829], ["Al", "4e", 0, 0, 0.3975], ["O", "4e", 0, 0, 0.3031], ["O", "8g", 0, 0.5, 0.0832]], "relaxed_in": "r²SCAN", "starting_structure": "a calculated one from the Open Quantum Materials Database"}, "values": {"host_band_gap_eV": 4.21, "stable_charges": [3, 2, 1, 0], "further_charges_may_be_stable": true, "transition_levels": [{"charges": "+3/+2", "above_valence_band_eV": 3.21, "below_conduction_band_eV": 0.99}, {"charges": "+2/+1", "above_valence_band_eV": 3.6, "below_conduction_band_eV": 0.61}, {"charges": "+1/0", "above_valence_band_eV": null, "below_conduction_band_eV": null}], "formation_energy_with_fermi_level_at_valence_band_top_eV": {"+3": -4.8, "+2": -1.59, "+1": 2.01, "0": null}, "formation_energy_with_fermi_level_in_mid_gap_eV": 1.51, "growth_for_these_energies": {"favours_the_defect": "most", "chemical_potentials_from_elements_at_0_K_eV": {"Al": -0.11}, "in_equilibrium_with": ["the phases into which the crystal would decompose, in its place", "solid CaO from the Materials Project", "solid Ca₂Al₂O₅ from the Materials Project", "solid CaAl₂ from the Materials Project"]}, "opposite_growth": {"chemical_potentials_from_elements_at_0_K_eV": {"Al": -6.8}, "in_equilibrium_with": ["the phases into which the crystal would decompose, in its place", "O₂ gas at 1000 K and 1 bar", "solid CaO from the Materials Project", "solid Ca₂Al₂O₅ from the Materials Project"], "adds_to_formation_energy_eV": 6.69}, "unpaired_electrons": {"+3": 0, "+2": 1, "+1": 0}, "capture_of_a_carrier": {"charge_before": 2, "captures": "hole", "zero_phonon_line_eV": 3.22, "relaxation_energy_eV": 1.21, "mean_phonon_energy_meV": 71, "huang_rhys_factor": 17.1, "classical_barrier_to_nonradiative_capture_eV": 0.83, "emission_peak_if_radiative_eV": 2.0, "emission_width_at_300_K_eV": 0.74}}, "ground_state": {"method": "r²SCAN", "program": "our DFT code", "energy_above_hull_meV_per_atom": 42, "magnetic_order": "none"}, "notes_on_the_results": {"notes": ["Aligned by the mean electrostatic potential, HSE06's valence-band top lies 0.82 eV below r²SCAN's, and its conduction-band bottom 0.18 eV above r²SCAN's, whose gap is 3.21 eV with the supercell's settings. Unless it is said below, a deep level stays put while those edges move, so its depth changes by that edge's shift.", "The level (+1/0) isn't settled: at a charge of 0, its electron might trap itself in so polar a crystal, and no distortion that would trap it was calculated. It isn't known whether the defect can turn negative.", "At a charge of +3, it has 4 O at 1.75 Å. At a charge of +2, with one unpaired electron, it has 4 O at 1.74 Å. At a charge of +1, it has 4 O at 1.74 Å.", "These energies put the crystal 42 meV per atom above its competing phases of other formulas, so it is taken as level with them, which narrows the chemical potentials' range or fixes them. From its element at 0 K, whatever else that would form, it costs 0.11 eV less.", "At a charge of +2 the defect can capture a hole from the valence-band top, which frees 3.22 eV. The atoms then move, by 1.9 amu^½ Å in mass-weighted distance, and give 1.21 eV to phonons, so the emission peaks at 2.00 eV. Of that relaxation, 0.25 eV is the correction for the cell's size, mostly for the ions' polarisation beyond it. The motion and its forces are only those within the cell. By the forces that set off that motion, the phonons' mean energy is 71 meV, and so the Huang–Rhys factor is 17. That makes the band 0.69 eV wide at half its height in the cold, and 0.74 eV at 300 K. The two states' parabolas cross 0.83 eV up, which is the classical barrier to capture without light. Any error in HSE06's gap passes into these energies. Stiff modes rule the phonons' mean energy, so the Huang–Rhys factor is a lower bound. In our tests in GaN, this method's emission peaks were 0.15 to 0.9 eV too low.", "Not every starting structure settled in the search for a distortion that traps an electron at a charge of +3, so a lower state at a charge of +2 may have been missed.", "These further numbers aren't settled. With a calculated band mass of 0.62 free-electron masses, a hydrogen-like model would bind the electron at a charge of 0 by roughly 0.036 eV.", "These numbers aren't settled, and are only for information. With the Fermi level at the valence-band top, the formation energy came out at 6.18 eV or less at a charge of 0. A bound isn't a run's energy, but that of the next charge with a weakly bound carrier added.", "O₂ is taken as no richer than at 1000 K and 1 bar, and all else is at 0 K. With the Fermi level less than 1.60 eV above the valence-band top its energy is below zero, so it would form until it had pushed the Fermi level back.", "Each charge's spin was chosen at a k-point that splits degenerate levels, and in PBEsol unless another came close there, so a higher one may be the true one. Only its likeliest places were calculated, so a lower one may have been missed. Only the nearest neighbours are listed, so longer bonds may be left out. HSE06 often makes so wide a gap too narrow, by a few tenths of an eV or, in the widest, by over 2 eV, so levels may lie further from one edge or both than is given, and one just inside the true gap may be missed. The edges' error also passes into the formation energies of charged states, and of those with a shallow or localised carrier."], "on_the_method": {"known_error": "This sort of defect wasn't checked systematically, but donors' levels deeper than 0.1 eV were 0.4 eV from measured ones on average, and anion vacancies' 0.6 eV; formation energies were 0.5 eV off for Schottky and Frenkel pairs, nearly all in halides, and a like calculation of neutral oxygen vacancies was 0.8 eV off."}}, "run_times": {"this_property": ["Our DFT code, r²SCAN single point (11 atoms, 100 k-points): 6 s on 4 vCPUs (Intel Xeon Platinum 8488C).", "Our DFT code, HSE06 single point with band energies (11 atoms, 49 k-points, bands at 1 k-point): 10 s on 16 vCPUs (AMD EPYC).", "Our DFT code, r²SCAN single point with band energies (11 atoms, 144 k-points, bands at 4 k-points): 5 s on 4 vCPUs (Intel Xeon 6975P-C).", "Our DFT code, r²SCAN DFPT Γ-point phonons, permittivity and Born charges with their ground state (11 atoms, 100 k-points, further k-points of its own for the field's response): 15 s on 16 vCPUs (AMD EPYC).", "pydefect, finite-size charge corrections, 16 runs: 2 to 4 s each on 4 vCPUs, summing to 42 s.", "Its runs, timed or not, include those on the perfect crystal, and any on an element, but not those behind its hull of competing phases."]}}